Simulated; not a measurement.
{"formula": "TiRh2Cu", "space_group": "P4/mmm", "property": "relaxed structure and formation energy", "method": {"name": "r²SCAN", "program": "dft", "known_error": "On alloys and other crystals with few anions or none in our tests, it missed measured formation enthalpies by 0.05 eV per atom and volumes by 1.5% on average. Its competing phases and elements may have used any of our builds. Put on one zero, their energies agreed within 0.13 meV per atom in nine of ten, but about one magnetic run in fifty ended in another state."}, "notes": ["A learned potential took the relaxation's first steps, and DFT finished it. No distortion of lower symmetry was looked for, except any that an order of spins or orbitals brings, so the crystal may be unstable against one.", "The hull is built from a list of measured and predicted phases of these elements, in the same method. Most of those were relaxed by a learned potential and then loosely by DFT, which in a few left the potential's cell as it was.", "In our tests the cohesive energies of 22 transition metals missed by 0.4 eV per atom on average, and a compound carries its elements' errors in proportion.", "The states at the Fermi level are averaged over about 0.1 eV.", "The formation energy is relative to ω-Ti (lower in r²SCAN than its usual form), fcc Rh and fcc Cu."], "structure": {"cell": {"a": 3.922, "c": 3.492}, "sites": [["Ti", "1a", 0, 0, 0], ["Rh", "2e", 0, 0.5, 0.5], ["Cu", "1c", 0.5, 0.5, 0]], "relaxed_in": "r²SCAN", "before_relaxation": {"source": "a calculated one from the Alexandria database", "space_group": "P4/mmm", "cell": {"a": 3.955, "c": 3.546}, "sites": [["Ti", "1a", 0, 0, 0], ["Rh", "2e", 0, 0.5, 0.5], ["Cu", "1c", 0.5, 0.5, 0]]}}, "values": {"formation_energy_eV_per_atom": -0.579, "energy_above_hull_meV_per_atom": 10, "cohesive_energy_eV_per_atom": 5.44, "band_gap_eV": 0.0, "states_at_fermi_level_per_eV_per_atom": 0.96, "unenhanced_sommerfeld_coefficient_mJ_per_K2_per_mol_of_atoms": 2.26, "density_g_per_cm3": 9.8, "volume_Å3_per_atom": 13.43, "magnetic_order": "none", "dimensions_of_bonding": 3, "is_polar": false, "nearest_neighbours_Å": {"Rh–Cu": 2.63, "Ti–Rh": 2.63}, "neighbours": {"Ti": "8 Rh at 2.63 Å and 4 Cu at 2.77 Å [cuboctahedron]", "Rh": "4 Ti at 2.63 Å, 4 Cu at 2.63 Å and 4 Rh at 2.77 Å [cuboctahedron]", "Cu": "8 Rh at 2.63 Å and 4 Ti at 2.77 Å [cuboctahedron]"}, "shortest_distances_of_other_pairs_Å": {"Ti–Ti": 3.49, "Cu–Cu": 3.49}, "lowest_mixture_of_other_formulas": [{"formula": "TiRh2", "space_group": "Pnma", "share_of_atoms": 0.75, "formation_energy_eV_per_atom": -0.785, "structure_is_from": "OQMD"}, {"formula": "Cu", "share_of_atoms": 0.25}], "energy_above_that_mixture_meV_per_atom": 10}, "notes_on_the_results": {"notes": ["Another structure of this formula, one built by analogy with a form of TiPd₂Cu, in space group Fm-3m, lies 15 meV per atom above the crystal.", "No lower state came from starting with parallel or opposed spins. The relaxation ended with a net 0.08 μB in its cell of 4 atoms, which counts as only a trace, so the final run had no spin."]}, "run_times": {"relaxation_and_ground_state": ["The learned potential PET-MAD, first guess at the structure, which DFT may not use (4 atoms): 11 s on 4 vCPUs (Intel Xeon).", "r²SCAN single point, 16 runs: from 5 s (4 atoms, 588 k-points, light settings) to 20 s (8 atoms, 300 k-points, spin-polarised, light settings) on 4 vCPUs (AMD EPYC), summing to 2.7 min.", "r²SCAN relaxation (4 atoms, 686 k-points, spin-polarised, 6 steps): 20 s on 4 vCPUs (AMD EPYC).", "r²SCAN relaxation (4 atoms, 3,744 k-points, 7 steps): 12 s on 16 vCPUs (AMD EPYC).", "r²SCAN single point with band energies (4 atoms, 784 k-points, bands at 356 k-points): 9 s on 4 vCPUs (AMD EPYC).", "Together these used 17 vCPU-minutes."]}}